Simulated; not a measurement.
{"formula": "Zn2SeS", "space_group": "P-4m2", "property": "orbital make-up of the electronic states", "method": {"name": "r²SCAN, with Löwdin's projections of the states", "program": "our DFT code", "known_error": "In our tests on 61 crystals, our DFT code and VASP agreed within 0.05 eV on a centre and 1 point on a share nine times in ten, but another choice of orbitals often changes a share by 10 to 60% of itself, and typically moves a centre by 0.1 eV, or by 0.3 for an early metal's d and 0.7 for a metal's p."}, "notes": ["Our DFT code projects the states on free atoms' orbitals, made orthogonal by Löwdin's method, and our own script averages over energy, so counts and shares are approximate.", "A shell's centre is the mean energy of the middle 80% of its filled states, over all its element's atoms, and its marks are the means around their 10% and 90% points. Its count includes its share of the bonds, so a formally empty shell has one too.", "In our tests against measurement (in arXiv:1505.05245 and arXiv:2007.11150), r²SCAN put the d states of Zn and Cd 1.6 to 3.2 eV too high.", "Energies are from the valence-band top, and states are counted down to −17 eV. A shell may have gaps between its marks, so its centre is a mean and needn't be a level. Weight in a distant band can pull a mark far out, and the centre too.", "The shares of the highest filled and the lowest empty state are means over any states that are degenerate with them. Those within 0.3 eV can differ, since a flatter band nearby can outweigh that state.", "These states are calculated without spin–orbit coupling, which would split Se 4p.", "The remaining notes are on the crystal's structure and ground state.", "The gap in r²SCAN is typically 20 to 30% too narrow, by our tests."], "caution": "Some of these results are doubtful; see the notes after them.", "values": {"filled_shells": {"Zn 3d": {"electrons_per_atom": 10.0, "centre_eV": -6.33, "lower_mark_eV": -6.6, "upper_mark_eV": -5.6}, "Se 4p": {"electrons_per_atom": 5.2, "centre_eV": -2.36, "lower_mark_eV": -5.5, "upper_mark_eV": -0.7}, "S 3p": {"electrons_per_atom": 5.2, "centre_eV": -2.84, "lower_mark_eV": -5.9, "upper_mark_eV": -1.1}}, "shares_within_0.3_eV_of_the_valence_band_top_percent": {"Se 4p": 55, "S 3p": 34, "Zn 3d": 8, "the rest": 2}, "shares_within_0.3_eV_of_the_conduction_band_bottom_percent": {"S 3p": 3, "Se 4p": 3, "the rest": 94}, "shares_of_the_highest_filled_state_percent": {"Se 4p": 59, "S 3p": 31, "Zn 3d": 8, "the rest": 2}, "shares_of_the_lowest_empty_state_percent": {"the rest": 100}}, "structure": {"cell": {"a": 3.908, "c": 5.526}, "sites": [["Zn", "2g", 0, 0.5, 0.2629], ["Se", "1a", 0, 0, 0], ["S", "1c", 0.5, 0.5, 0.5]], "relaxed_in": "r²SCAN", "starting_structure": "a calculated one from the Materials Project"}, "ground_state": {"method": "r²SCAN", "program": "our DFT code", "energy_above_hull_meV_per_atom": 10, "magnetic_order": "none"}, "notes_on_the_results": {"notes": ["At the conduction-band bottom the band is so light that few k-points lie near it, so the shares within 0.3 eV of it may be off by 10 points.", "The rest of the states lies in shells that aren't named, such as most elements' outer s, or in no orbital, as between the atoms. At the conduction-band bottom it is so large that the named shells are a poor description. Most metals' empty p shells aren't projected on, so their neighbours' counts and shares take in part of that weight.", "The remaining notes are on the crystal's structure and ground state.", "Learned potentials relaxed some other structures of this formula and put them higher, and DFT didn't calculate them, so one may still be lower."]}, "run_times": {"this_property": ["Our DFT code, r²SCAN single point with density of states (4 atoms, 245 k-points, 1,960-point k-mesh for the density of states): 9 s on 4 vCPUs (AMD EPYC)."]}}